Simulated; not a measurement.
{"formula": "Sr3AsP", "space_group": "P2_1/c", "property": "large polarons", "method": {"name": "r²SCAN+rVV10, by Fröhlich's model and Feynman's solution of it, from the band masses, the Born charges and the vibrations at Γ, with the response to a field in r²SCAN", "program": "dft", "known_error": "In our tests on six simple semiconductors and halides, the electrons' coupling lay within 20% of the value that follows from measurements in five (listed by Devreese, arXiv:cond-mat/0004497) and was half of it in CuCl (whose measured phonon we took from memory), and holes, edges of d or f bands and compounds of Pb, Bi or Po weren't tested."}, "notes": ["Spin–orbit coupling is left out. Where an edge is made of the levels of As, other than s levels, it can change that carrier's mass severalfold, and the other values change with the mass.", "Masses are in electron masses, at the polar phonons' energy from each band edge, and α is the Fröhlich coupling. The model leaves out short-range forces, which can trap a carrier whatever its α.", "Here k is in the reciprocal vectors of the cell that is given."], "caution": "Some of these results are doubtful; see the notes after them.", "structure": {"cell": {"a": 8.875, "b": 8.351, "c": 8.576, "beta": 98.25}, "sites": [["Sr", "4e", 0.0609, 0.009, 0.2241], ["Sr", "4e", 0.2775, 0.1129, 0.5882], ["Sr", "4e", 0.3754, 0.6969, 0.4965], ["As", "4e", 0.4166, 0.0727, 0.2639], ["P", "4e", 0.0557, 0.7196, 0.0117]], "relaxed_in": "r²SCAN+rVV10", "starting_structure": "a calculated one from the Alexandria database"}, "values": {"electron_frohlich_coupling": 0.805, "electron_polaron_binding_meV": 21, "electron_polaron_mass_m_e": 0.27, "hole_frohlich_coupling": null, "hole_polaron_binding_meV": null, "hole_polaron_mass_m_e": null, "mean_longitudinal_polar_phonon_meV": 26}, "ground_state": {"method": "r²SCAN+rVV10", "program": "dft", "energy_above_hull_meV_per_atom": 30, "magnetic_order": "none"}, "notes_on_the_results": {"notes": ["ε∞ is 7.43 and ε₀ is 15.8, and 1/ε∞ − 1/ε₀, as a mean over directions, is 0.0711. The longitudinal polar modes that screen most lie between 17 and 34 meV.", "Electrons, at Γ: the conductivity mass is 0.23, and α uses ⟨√m⟩² = 0.23. Summed over the polar modes, α is 0.81, and with a mean phonon of 26 meV the length √(ħ/2mω) is 25.3 Å. The polaron is bound by 20.8 meV, and its mass is 0.27.", "Holes, at Γ: the conductivity mass is 0.94, and α uses ⟨√m⟩² = 2.2. Summed over the polar modes, α is 2.42, and with a mean phonon of 26 meV the length √(ħ/2mω) is 8.3 Å. The polaron is bound by 64.4 meV, and its mass is 2.2. With the band's anisotropy, the coupling is taken to add to the polaron's mass as α = 3.76 would in a round band. By direction and band, the masses run from about 0.31 to 24 or more, so one mass stands for them only roughly. None of these numbers for the holes counts as a value, since in r²SCAN+rVV10 another valley at the zone-boundary point k = (0.5, 0, 0), or a flat stretch of the band, lies within 0.05 eV of their edge, and the model leaves that out.", "With so narrow a calculated gap, ε∞ and a light band's mass can be far off, and the polarons' values with them.", "The remaining notes are on the crystal's structure and ground state.", "At its size, the gap in r²SCAN+rVV10 is typically 20 to 40% too narrow, by our tests, and can be under half the real one."]}, "run_times": {"this_property": ["r²SCAN+rVV10 finite-difference Γ-point phonons with their ground state (20 atoms, 36 k-points): 6.0 min on 16 vCPUs (Intel Xeon).", "r²SCAN DFPT permittivity and Born charges with their ground state (20 atoms, 36 k-points, further k-points of its own for the field's response): 3.2 min on 16 vCPUs (AMD EPYC).", "r²SCAN+rVV10 single point with band energies, 3 runs (20 atoms, 36 k-points): from 16 s (bands at 5 k-points) to 82 s (bands at 105 k-points) on 16 vCPUs (Intel Xeon), summing to 2.0 min.", "Together these used 3.0 vCPU-hours."]}}